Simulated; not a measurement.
{"formula": "TiMnFe2", "space_group": "P4/mmm", "property": "orbital make-up of the electronic states", "method": {"name": "r²SCAN, with Löwdin's projections of the states", "program": "our DFT code", "known_error": "In our tests on 61 crystals, our DFT code and VASP agreed within 0.05 eV on a centre and 1 point on a share nine times in ten, but another choice of orbitals often changes a share by 10 to 60% of itself, and typically moves a centre by 0.1 eV, or by 0.3 for an early metal's d and 0.7 for a metal's p."}, "notes": ["Our DFT code projects the states on free atoms' orbitals, made orthogonal by Löwdin's method, and our own script averages over energy, so counts and shares are approximate.", "A shell's centre is the mean energy of the middle 80% of its filled states, over all its element's atoms, and its marks are the means around their 10% and 90% points. Its count includes its share of the bonds, so a formally empty shell has one too.", "Energies are from the Fermi level, and states are counted down to −12 eV, or −17 for Ti 3d. A shell may have gaps between its marks, so its centre is a mean and needn't be a level. Weight in a distant band can pull a mark far out, and the centre too.", "Densities of states are of both spins, and are converged to about 5%, except beside narrow peaks and in dips. Those at the Fermi level are averaged over about 0.1 eV, so beside a steep edge they take in its tail.", "The rest of the states lies in shells that aren't named, such as most elements' outer s, or in no orbital, as between the atoms. Most metals' empty p shells aren't projected on, so their neighbours' counts and shares take in part of that weight.", "The remaining notes are on the crystal's structure and ground state.", "r²SCAN puts the magnetic metals Cr, Fe and Co too low in energy beside many of their compounds, so one that has been made can seem unstable, most of all where that element is among its competing phases.", "r²SCAN can give a metal moments that are too large, or that the real one lacks, and can choose the wrong order."], "structure": {"cell": {"a": 3.98, "c": 3.33}, "sites": [["Ti", "1a", 0, 0, 0], ["Mn", "1c", 0.5, 0.5, 0], ["Fe", "2e", 0, 0.5, 0.5]], "relaxed_in": "r²SCAN", "starting_structure": "a calculated one from the Alexandria database"}, "values": {"filled_shells": {"Ti 3d": {"electrons_per_atom": 3.0, "centre_eV": -2.06, "lower_mark_eV": -4.0, "upper_mark_eV": -0.6}, "Mn 3d": {"electrons_per_atom": 5.7, "centre_eV": -2.2, "lower_mark_eV": -4.0, "upper_mark_eV": -0.7}, "Fe 3d": {"electrons_per_atom": 6.8, "centre_eV": -2.36, "lower_mark_eV": -4.0, "upper_mark_eV": -0.6}}, "states_at_the_fermi_level_per_eV_per_atom": 0.92, "mean_states_per_eV_per_atom_in_ranges_from_the_fermi_level": {"−1.5 to 0 eV": 1.19, "−0.3 to 0 eV": 0.97, "0 to 0.3 eV": 0.87, "0 to 1.5 eV": 0.74}, "shares_at_the_fermi_level_percent": {"Fe 3d": 57, "Mn 3d": 19, "Ti 3d": 12, "the rest": 12}, "states_at_the_fermi_level_per_eV_per_atom_of_its_element": {"Ti 3d": 0.46, "Mn 3d": 0.69, "Fe 3d": 1.05}}, "ground_state": {"method": "r²SCAN", "program": "our DFT code", "energy_above_hull_meV_per_atom": 124, "magnetic_order": "ferrimagnetic"}, "notes_on_the_results": {"notes": ["Within 1.5 eV of the Fermi level the density of states, per eV and atom and averaged over about 0.1 eV, is highest (1.99) at the lower end of that range. Within 1.5 eV of the Fermi level it is lowest (0.37) at +0.70 eV."]}, "run_times": {"this_property": ["Our DFT code, r²SCAN single point with density of states (4 atoms, 891 k-points, 5,780-point k-mesh for the density of states, spin-polarised): 79 s on 4 vCPUs (Intel Xeon)."]}}